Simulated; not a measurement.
{"material": "amorphous Sb₁₇Te₅₁Se₃₂", "family": "selector and phase-change alloys", "design": {"base": "Te", "second": "Sb", "second_percent": 17, "third": "Se", "third_percent": 32, "fourth": null, "fourth_percent": 0}, "nominal_atomic_percent": {"Sb": 17.0, "Se": 32.0, "Te": 51.0}, "method": "One cell of this glass. A learned potential (a NEP) made a melt of about 100 atoms at 1400 K. The DFT code then cooled it on r²SCAN+rVV10's own forces, from 1200 to 300 K at 14 K/ps under 0.3 GPa, at Γ, with large-core PAW datasets, a cutoff of 300 eV, a smearing of 0.15 eV, steps of 10 fs and a loose convergence of the electrons. It then relaxed the atoms and the volume at 0 K, with its usual datasets. One cell's values scatter about the glass's. The load was chosen to bring six trial glasses near their measured densities when a learned potential cooled them. So fast a quench leaves more disorder than a real glass has, and the composition may really crystallise or unmix. The DFT code calculated the cells in r²SCAN+rVV10 at Γ, without spin. A cell counts as relaxed if no force is over 0.15 eV/Å. A learned potential proposes how the ions follow a strain or a field, and directions in which it slides are pinned. That can leave one cell's modulus a fifth too high. The moduli are Voigt's averages, an upper bound. Neighbours are counted within 0.4 Å of the sum of their covalent radii but not across four-membered rings, and their means are over the atoms. The mean bond length averages each kind of bond's median. The formation energy is from the elements' crystals, in the same build and at the same cutoff but on their own k-meshes, with no correction. The electrons' responses are plain r²SCAN's. ε∞ and the Born charges are by perturbation theory, on a shifted 2×2×2 mesh. The spectrum is the DFT code's, of independent electrons on a 2×2×2 mesh, with the empty bands raised by HSE06's shift. Tauc's line is fitted where α is 100,000 to 400,000 per cm. The index is at 1550 nm, from that spectrum alone. The index leaves out the defects' absorption, below the Tauc gap or under 0.25 eV in r²SCAN. From that cut up to the foot of the range of Tauc's fit, or to 0.2 eV above the cut if that is higher, ε₂ is capped by a curve of Tauc's form, (1 − cut/E)², which is scaled to meet the spectrum there, so that ε₂ falls to zero with no step. That shape is a choice. The cut, and the share of ε₂ that the cap keeps, are the whole glass's. A nearly gapless cell's index can be a fifth from the others'. In plain r²SCAN this cell's gap is 0.74 eV at Γ, but 0.55 eV on the spectrum's mesh, so a gap at Γ overstates its band gap.", "check_against_measurements": "None of these values has been checked against measurements.", "atoms_in_the_cell": {"Sb": 16, "Se": 31, "Te": 49}, "density_g_per_cm3": 5.431, "youngs_modulus_gpa": null, "mean_coordination": 2.438, "mean_bond_length_angstrom": 2.736, "formation_energy_ev_per_atom": 0.011, "static_dielectric_constant": 36.083, "refractive_index": 4.052, "tauc_gap_ev": 0.852, "bulk_modulus_gpa": null, "shear_modulus_gpa": null, "electronic_dielectric_constant": 14.813, "hse06_gap_between_levels_at_gamma_ev": 1.054, "failures": [], "structure_relaxed_by_dft": {"cubic_cell_side_angstrom": 14.821, "positions_angstrom": {"Sb": [[6.506, 10.043, 8.817], [13.286, 1.533, 0.603], [0.432, 3.316, 7.897], [10.679, 8.215, 3.329], [3.374, 2.851, 10.808], [7.014, 13.445, 14.734], [9.668, 10.276, 11.994], [9.751, 14.463, 2.261], [12.397, 10.32, 0.172], [13.833, 7.259, 9.346], [10.207, 11.27, 8.362], [13.744, 10.925, 4.865], [11.84, 0.046, 6.569], [7.561, 6.958, 0.263], [2.058, 12.699, 6.917], [8.374, 10.241, 1.244]], "Se": [[7.898, 0.869, 0.914], [3.006, 3.401, 8.225], [0.997, 12.89, 4.479], [3.658, 10.811, 2.638], [10.255, 8.493, 9.926], [1.145, 6.818, 10.921], [3.178, 0.367, 6.624], [9.9, 13.98, 8.049], [10.27, 5.443, 4.268], [9.246, 12.28, 14.058], [10.758, 10.795, 2.288], [11.746, 12.744, 5.086], [6.154, 10.965, 12.453], [8.157, 8.76, 3.53], [11.381, 9.426, 5.792], [3.474, 14.027, 13.47], [13.586, 8.342, 1.263], [12.309, 5.097, 10.089], [8.226, 14.364, 4.423], [1.035, 12.875, 0.686], [7.359, 3.343, 5.262], [3.187, 10.398, 10.356], [7.371, 8.942, 12.372], [7.121, 12.243, 2.284], [8.249, 10.299, 6.924], [8.204, 5.782, 7.501], [11.46, 3.601, 8.317], [8.634, 11.984, 10.361], [1.491, 1.081, 10.757], [11.535, 0.099, 14.031], [0.293, 5.83, 7.303]], "Te": [[5.838, 4.651, 7.476], [0.193, 10.12, 7.166], [1.294, 9.548, 2.516], [6.921, 1.011, 11.986], [12.337, 7.769, 11.922], [3.013, 5.618, 3.889], [0.065, 7.331, 13.186], [4.393, 6.599, 12.778], [14.348, 4.69, 1.362], [0.399, 10.835, 10.789], [1.605, 7.883, 4.681], [7.714, 7.306, 9.641], [3.854, 12.911, 10.055], [10.432, 7.182, 0.418], [4.494, 1.542, 13.787], [2.735, 1.833, 1.943], [8.542, 5.346, 13.032], [10.841, 4.68, 1.834], [1.14, 2.349, 4.139], [4.693, 14.813, 4.606], [11.537, 1.842, 2.944], [3.369, 6.465, 0.572], [5.641, 12.681, 7.935], [4.842, 9.284, 0.971], [8.472, 1.238, 6.304], [3.79, 10.193, 13.14], [1.831, 3.945, 0.053], [12.561, 3.839, 13.977], [11.435, 7.194, 7.07], [13.445, 12.674, 1.433], [14.242, 0.183, 4.153], [12.773, 5.539, 5.347], [13.009, 14.367, 10.724], [14.138, 14.357, 8.21], [10.176, 2.128, 13.175], [5.214, 2.579, 3.85], [5.673, 6.647, 3.932], [0.941, 14.367, 13.292], [9.653, 0.911, 10.63], [9.075, 3.374, 9.137], [5.33, 1.097, 9.691], [0.586, 10.175, 13.437], [14.538, 3.094, 10.678], [6.948, 4.986, 2.136], [12.467, 11.705, 11.258], [4.563, 8.685, 7.195], [5.975, 4.358, 12.456], [4.37, 11.528, 5.585], [4.764, 6.654, 9.194]]}}, "notes_on_the_results": {"why_null": "Values of youngs_modulus_gpa, bulk_modulus_gpa and shear_modulus_gpa that aren't known to be sound are left out."}, "run_times": ["melt and quench on a learned NEP in LAMMPS, and an anneal on PET-MAD-S 1.6, of which only 4 hot melts are used here, 6 runs (96 to 104 atoms): 955 to 1,122 s each on 4 vCPUs (AMD EPYC).", "r²SCAN+rVV10 dynamics in the DFT code, for one of a quench's four stages, 16 runs (96 to 104 atoms): 160 to 232 s each on one H100.", "r²SCAN+rVV10 relaxation, 4 runs (96 to 104 atoms): 396 to 743 s each on 8 vCPUs (Intel Xeon).", "r²SCAN optical spectrum and HSE06 levels in the DFT code, 4 runs (96 to 104 atoms): 130 to 344 s each on 16 vCPUs (AMD EPYC).", "r²SCAN+rVV10 elastic constants in the DFT code, with the ions' moves proposed by the learned potential PET-MAD-S 1.6, 4 runs (96 to 104 atoms): 306 to 901 s each on 16 vCPUs (AMD EPYC, Intel Xeon).", "r²SCAN response to a field in the DFT code, 3 runs (96 to 104 atoms): 25 to 32 s each on one H100.", "r²SCAN+rVV10 force constants in the DFT code, along moves proposed by the learned potential PET-MAD-S 1.6, 3 runs (96 to 104 atoms): 157 to 276 s each on 16 vCPUs (AMD EPYC, Intel Xeon)."]}